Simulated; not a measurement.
{"formula": "CaAuGa4", "space_group": "Cmcm", "property": "orbital make-up of the electronic states", "method": {"name": "r²SCAN, with Löwdin's projections of the states", "program": "our DFT code", "known_error": "In our tests on 61 crystals, our DFT code and VASP agreed within 0.05 eV on a centre and 1 point on a share nine times in ten, but another choice of orbitals often changes a share by 10 to 60% of itself, and typically moves a centre by 0.1 eV, or by 0.3 for an early metal's d and 0.7 for a metal's p."}, "notes": ["Our DFT code projects the states on free atoms' orbitals, made orthogonal by Löwdin's method, and our own script averages over energy, so counts and shares are approximate.", "A shell's centre is the mean energy of the middle 80% of its filled states, over all its element's atoms, and its marks are the means around their 10% and 90% points. Its count includes its share of the bonds, so a formally empty shell has one too.", "Energies are from the Fermi level, and states are counted down to −12 eV, or −17 for Ga 4s and Ga 4p. A shell may have gaps between its marks, so its centre is a mean and needn't be a level. Weight in a distant band can pull a mark far out, and the centre too.", "Densities of states are of both spins, and are converged to about 5%, except beside narrow peaks and in dips. Those at the Fermi level are averaged over about 0.1 eV, so beside a steep edge they take in its tail.", "The rest of the states lies in shells that aren't named, such as most elements' outer s, or in no orbital, as between the atoms. Most metals' empty p shells aren't projected on, so their neighbours' counts and shares take in part of that weight.", "The empty d shell of Ca is projected on for the shares, and not for the counts.", "The d shell of Ca is wide enough to take in part of the neighbours' states, so its weight at the Fermi level can be too high.", "These states are calculated without spin–orbit coupling, which would split Au 5d."], "structure": {"cell": {"a": 4.317, "b": 15.527, "c": 6.864}, "sites": [["Ca", "4c", 0, 0.3717, 0.25], ["Au", "4c", 0, 0.7217, 0.25], ["Ga", "4a", 0, 0, 0], ["Ga", "4c", 0, 0.5565, 0.25], ["Ga", "8f", 0, 0.1715, 0.0509]], "relaxed_in": "r²SCAN", "starting_structure": "a calculated one from the Alexandria database"}, "values": {"filled_shells": {"Au 5d": {"electrons_per_atom": 9.5, "centre_eV": -5.84, "lower_mark_eV": -7.1, "upper_mark_eV": -4.3}, "Ga 4s": {"electrons_per_atom": 1.2, "centre_eV": -6.23, "lower_mark_eV": -9.9, "upper_mark_eV": -1.8}, "Ga 4p": {"electrons_per_atom": 2.2, "centre_eV": -3.61, "lower_mark_eV": -8.3, "upper_mark_eV": -0.8}}, "states_at_the_fermi_level_per_eV_per_atom": 0.22, "mean_states_per_eV_per_atom_in_ranges_from_the_fermi_level": {"−1.5 to 0 eV": 0.33, "−0.3 to 0 eV": 0.24, "0 to 0.3 eV": 0.23, "0 to 1.5 eV": 0.32}, "shares_at_the_fermi_level_percent": {"Ga 4p": 57, "Ga 4s": 18, "Ca 3d": 15, "Au 5d": 4, "the rest": 6}, "states_at_the_fermi_level_per_eV_per_atom_of_its_element": {"Ca 3d": 0.19, "Au 5d": 0.058, "Ga 4s": 0.058, "Ga 4p": 0.19}}, "ground_state": {"method": "r²SCAN", "program": "our DFT code", "energy_above_hull_meV_per_atom": 70, "magnetic_order": "none"}, "notes_on_the_results": {"notes": ["Within 1.5 eV of the Fermi level the density of states, per eV and atom and averaged over about 0.1 eV, is highest (0.46) at −1.30 eV. Within 1.5 eV of the Fermi level it is lowest (0.21) at +0.05 eV."]}, "run_times": {"this_property": ["Our DFT code, r²SCAN single point with density of states, 2 runs (12 atoms, 405 k-points, 2,560-point k-mesh for the density of states): 49 to 59 s each on 16 vCPUs (AMD EPYC).", "Of these, the runs added for the analysis of the shells (methods run: r²SCAN) used 16 vCPU-minutes.", "Of these, the runs added for the analysis of the Fermi level (methods run: r²SCAN) used 13 vCPU-minutes.", "A calculation may also rest on runs that weren't added for it."]}}